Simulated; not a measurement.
{"formula": "Cu5ZnO8", "space_group": "F-43m", "property": "relaxed structure and formation energy", "method": {"name": "r²SCAN", "program": "dft", "known_error": "On oxides and halides in our tests, it missed measured formation enthalpies by 0.07 eV per atom and volumes by 1% on average. Its competing phases and elements may have used any of our builds. Put on one zero, their energies agreed within 0.13 meV per atom in nine of ten, but about one magnetic run in fifty ended in another state."}, "notes": ["A learned potential took the relaxation's first steps, and DFT finished it. No distortion of lower symmetry was looked for, except any that an order of spins or orbitals brings, so the crystal may be unstable against one.", "The hull is built from a list of measured and predicted phases of these elements, in the same method. Most of those were relaxed by a learned potential and then loosely by DFT, which in a few left the potential's cell as it was.", "In our tests the cohesive energies of 22 transition metals missed by 0.4 eV per atom on average, and a compound carries its elements' errors in proportion.", "A label such as Cu1 counts that element's sites, in the structure's order.", "The formation energy is relative to fcc Cu, hcp Zn and O₂ molecules.", "Our list of phases has no other structure of this formula, so none was compared.", "Its gap is called direct or indirect in the zone of the magnetic cell, which is twice as large as the crystal's primitive cell and folds its bands.", "r²SCAN can choose the wrong magnetic order, or give one to a crystal that really has none."], "caution": "Some of these results are doubtful; see the notes after them.", "values": {"formation_energy_eV_per_atom": -0.779, "energy_above_hull_meV_per_atom": 21, "cohesive_energy_eV_per_atom": 3.9, "band_gap_eV": 0.27, "gap_is_direct": false, "least_direct_gap_eV": 0.35, "density_g_per_cm3": 6.06, "volume_Å3_per_atom": 10.0, "magnetic_order": "antiferromagnetic", "kind_of_order_is_decided_in_this_method": true, "net_moment_μB_per_formula_unit": 0.0, "dimensions_of_bonding": 3, "is_polar": false, "nearest_neighbours_Å": {"Cu–O": 1.93, "Zn–O": 1.94}, "neighbours": {"Cu1": "4 O at 1.93 Å [CuO₄ tetrahedron]", "Cu2": "6 O (3 at 1.97 and 3 at 1.99 Å) [CuO₆ octahedron, angles 85 to 95°]", "Zn": "4 O at 1.94 Å [ZnO₄ tetrahedron]", "O1": "1 Zn at 1.94 Å and 3 Cu at 1.97 Å", "O2": "4 Cu (1 at 1.93 and 3 at 1.99 Å)"}, "shortest_distances_of_other_pairs_Å": {"Cu–Cu": 2.9, "Cu–Zn": 3.42}, "lowest_mixture_of_other_formulas": [{"formula": "Cu3O4", "space_group": "P2_1/c", "share_of_atoms": 0.5, "formation_energy_eV_per_atom": -0.668, "structure_is_by_analogy": true}, {"formula": "Cu2ZnO4", "space_group": "Fd-3m", "share_of_atoms": 0.5, "formation_energy_eV_per_atom": -0.931, "structure_is_from": "the Materials Project"}], "energy_above_that_mixture_meV_per_atom": 21}, "structure": {"cell": {"a": 8.244}, "sites": [["Cu", "4a", 0, 0, 0], ["Cu", "16e", 0.6246, 0.6246, 0.6246], ["Zn", "4c", 0.25, 0.25, 0.25], ["O", "16e", 0.3858, 0.3858, 0.3858], ["O", "16e", 0.8652, 0.8652, 0.8652]], "relaxed_in": "r²SCAN", "before_relaxation": {"source": "a calculated one from the Alexandria database", "space_group": "F-43m", "cell": {"a": 8.359}, "sites": [["Cu", "4a", 0, 0, 0], ["Cu", "16e", 0.6253, 0.6253, 0.6253], ["Zn", "4c", 0.25, 0.25, 0.25], ["O", "16e", 0.3862, 0.3862, 0.3862], ["O", "16e", 0.8653, 0.8653, 0.8653]]}}, "notes_on_the_results": {"notes": ["Through its 4 O, Cu1 shares corners with 12 Cu (Cu–O–Cu 122°). Through its 6 O, Cu2 shares edges with 6 Cu, and corners with 3 Cu (Cu–O–Cu 122°) and 3 Zn. Through its 4 O, Zn shares corners with 12 Cu.", "In its magnetic order, a distortion strains the crystal by up to 2.3% and shifts atoms by up to 0.04 Å, which is averaged out in the structure that is given. Before that averaging, Cu2 has 6 O (1 at 1.95 and 5 at 1.99 Å).", "Without a U, the gap in r²SCAN of a compound with moments on an open d shell can be several times too narrow."]}, "run_times": {"relaxation_and_ground_state": ["The learned potential PET-MAD, first guess at the structure, which DFT may not use (14 atoms): 10 s on 4 vCPUs (AMD EPYC).", "r²SCAN single point, 10 runs (14 atoms): from 8 s (6×6×6 k-mesh, light settings) to 48 s (9×9×9 k-mesh, spin-polarised) on 4 vCPUs (AMD EPYC), summing to 3.9 min.", "r²SCAN single point, 7 runs (28 atoms, spin-polarised): from 12 s (108 k-points, light settings) to 23 s (150 k-points) on 16 vCPUs (AMD EPYC), summing to 1.9 min.", "r²SCAN relaxation, 3 runs (spin-polarised): from 14 s (14 atoms, 7×7×7 k-mesh, 5 steps) to 23 s (28 atoms, 64 k-points, 6 steps) on 16 vCPUs (AMD EPYC), summing to 51 s.", "r²SCAN single point with band energies, 2 runs (28 atoms, 150 k-points, spin-polarised): 26 s (bands at 14 k-points) and 46 s (bands at 67 k-points) on 16 vCPUs (AMD EPYC).", "Together these used 80 vCPU-minutes."]}}